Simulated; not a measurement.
{"formula": "MgVF6", "space_group": "P-1", "property": "surface energy and band edges", "of": {"face": "(1 1 0)", "termination": "F, with 2 F at 1.39 Å beneath it as cut"}, "method": {"name": "r²SCAN+U (U = 1 eV on V) on a slab", "program": "dft"}, "notes": ["The cut parts a slightly buckled plane of atoms, and a face that ends in the whole plane can have very different values.", "The cut breaks 7.4 Mg–F (1.99 Å) bonds per nm², for the two new faces together.", "In the slab, the orbitals that have a U started from the crystal's own filling. The free atoms were slightly shaken. The outer ions' other fillings weren't searched, and one may lie lower.", "The slab is bare and stoichiometric. A learned potential (PET-OMat) chose its cut and starting positions, from which r²SCAN+U relaxed it.", "The remaining notes are on the crystal's structure and ground state.", "In our tests on five chlorides and bromides, the gap in r²SCAN with a U was up to 1.5 eV too narrow. We have tested no fluoride, whose gap may be several eV too narrow.", "r²SCAN+U can choose the wrong magnetic order, or give one to a crystal that really has none.", "A U can give moments to a compound with one d electron that really has none, as it does the metal SrVO₃, and VO₂, whose ions really pair.", "With a U, an order of the d orbitals can distort a crystal far more than it really does."], "caution": "Some of these results are doubtful; see the notes after them.", "structure": {"cell": {"a": 5.068, "b": 5.091, "c": 5.312, "alpha": 62.1, "beta": 61.61, "gamma": 60.46}, "sites": [["Mg", "1a", 0, 0, 0], ["V", "1h", 0.5, 0.5, 0.5], ["F", "2i", 0.1528, 0.7409, 0.7437], ["F", "2i", 0.2662, 0.6446, 0.2533], ["F", "2i", 0.3612, 0.1617, 0.7358]], "relaxed_in": "r²SCAN+U (U = 1 eV on V)", "starting_structure": "a calculated one from the Materials Project", "slab": {"atoms": 24, "thickness_A": 11.0, "surface_cell": {"a": 5.11, "b": 5.31, "gamma": 90.3}}}, "values": {"surface_energy_J_per_m2": null, "ionisation_energy_eV": null, "electron_affinity_eV": null}, "ground_state": {"method": "r²SCAN+U", "program": "dft", "energy_above_hull_meV_per_atom": 0, "magnetic_order": "ferromagnetic", "kind_of_order_is_decided_in_this_method": false}, "notes_on_the_results": {"notes": ["The slab, or the cell that it's set against, may not have kept the crystal's state of spins and orbitals. So its figures are unreliable, and none is given as a value.", "The remaining notes are on the crystal's structure and ground state.", "The crystal's relaxation began in space group R-3 with 8 atoms in the primitive cell, and didn't keep that symmetry.", "The magnetic order is undecided, since the lowest states are too close to rank with confidence.", "The gap depends on the order: in r²SCAN+U and on the same k-points, another state, with opposed spins and no net moment, has a gap that is 0.06 eV wider."], "on_the_method": {"known_error": "None applies, since it gives no value."}}, "run_times": {"this_property": ["The learned potential PET-OMat, first guess at the structure, which DFT may not use (8 atoms): 15 s on 4 vCPUs (Intel Xeon).", "The learned potential PET-OMat, screening and relaxations of candidate slabs, 3 runs (at most 96 atoms): from 50 s (1 face) to 4.0 min (12 faces) on 16 vCPUs, summing to 5.8 min.", "r²SCAN+U relaxation in a fixed cell, 9 runs (spin-polarised): from 9 s (8 atoms, 112 k-points, 5 steps) to 2.4 min (40 atoms, 25 k-points, cell with vacuum, 6 steps) on 16 vCPUs (Intel Xeon), summing to 10 min.", "r²SCAN+U single point, 3 runs (8 atoms, 112 k-points, spin-polarised): 14 to 15 s each on 4 vCPUs (Intel Xeon), summing to 43 s.", "r²SCAN+U single point, 9 runs (spin-polarised): from 11 s (24 atoms, 9 k-points, cell with vacuum) to 3.0 min (40 atoms, 36 k-points, cell with vacuum) on 16 vCPUs (Intel Xeon), summing to 6.2 min.", "r²SCAN+U single point with band energies, 2 runs (40 atoms, bands at 38 k-points, spin-polarised, cell with vacuum): 83 s (16 k-points) and 3.7 min (36 k-points) on 16 vCPUs (Intel Xeon).", "r²SCAN+U single point with band energies (8 atoms, 4×4×4 k-mesh, bands at 1 k-point, spin-polarised): 10 s on 4 vCPUs (Intel Xeon).", "HSE06 single point with band energies (8 atoms, 4×4×4 k-mesh, bands at 3 k-points, spin-polarised): 33 s on 16 vCPUs (AMD EPYC).", "HSE06 single point, 2 runs (24 atoms, spin-polarised, cell with vacuum): 16 min (12 k-points) and 60 min (9 k-points) on 16 vCPUs (Intel Xeon).", "Together these used 28 vCPU-hours.", "These runs were for 3 cuts of its faces together."]}}